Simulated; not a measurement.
{"formula": "SrLa4Si3O13", "space_group": "P6_3", "property": "piezoelectric response", "method": {"name": "r²SCAN, from the Berry phases and stresses of strained cells, the Born charges and the vibrations at Γ, at 0 K", "program": "dft", "known_error": "In our tests of r²SCAN on three crystals like wurtzite, d₃₃ was 2 to 20% from the measured one, and a soft crystal's coefficients, or those whose electrons' and atoms' parts largely cancel, can be much further off."}, "notes": ["The coefficients are the independent ones of one domain, in Voigt's notation, with x along a and y in the plane of a and b. e is for a held strain, and d for a free crystal. Both change sign in the inverted crystal.", "The remaining notes are on the crystal's structure and ground state.", "The gap in r²SCAN is typically 20 to 30% too narrow, by our tests."], "caution": "Some of these results are doubtful; see the notes after them.", "structure": {"cell": {"a": 9.707, "c": 7.247}, "sites": [["Sr", "2b", "1/3", "2/3", -0.0014], ["La", "2b", "1/3", "2/3", 0.4984], ["La", "6c", 0.0127, 0.2449, 0.7509], ["Si", "6c", 0.03, 0.4003, 0.2489], ["O", "2a", 0, 0, 0.2582], ["O", "6c", 0.0886, 0.3383, 0.0719], ["O", "6c", 0.0898, 0.3449, 0.4314], ["O", "6c", 0.1228, 0.5939, 0.2538], ["O", "6c", 0.1618, 0.6784, 0.7435]], "relaxed_in": "r²SCAN", "starting_structure": "a calculated one from the Materials Project"}, "values": {"largest_longitudinal_e_C_per_m2": 0.15, "largest_longitudinal_d_pC_per_N": 0.8, "largest_shear_d_pC_per_N": 1.5, "size_of_hydrostatic_d_pC_per_N": 1.3, "largest_longitudinal_g_mV_m_per_N": 6.0, "largest_thickness_coupling_k2_percent": 0.1, "largest_shear_thickness_coupling_k2_percent": 0.1, "largest_clamped_film_e31f_C_per_m2": 0.17, "largest_harvesting_figure_GPa": 0.24, "e_C_per_m2": {"e14": -0.04, "e15": 0.08, "e31": 0.19, "e33": 0.05}, "d_pC_per_N": {"d14": -0.8, "d15": 1.5, "d31": 0.8, "d33": -0.4}, "elastic_constants_GPa": {"C11": 194, "C12": 80.5, "C13": 84.5, "C33": 230, "C44": 52.3}}, "ground_state": {"method": "r²SCAN", "program": "dft", "energy_above_hull_meV_per_atom": 0, "magnetic_order": "none"}, "notes_on_the_results": {"notes": ["The longitudinal e is largest in size along any direction 51° from c, at +0.15 C/m². Of that, 0.00 comes from the electrons with the atoms held, and +0.15 from the atoms' shifts, to which the vibration at 100 cm⁻¹ (87% O and 10% La, by kinetic energy) gives +0.13.", "A plate's most nearly longitudinal thickness vibration has a coupling k² of up to 0.1%, with the plate's normal along any direction 53° from c. Along it, the static permittivity with the cell held is 15.3, and the stiffness against stretching is 197 GPa. A shear thickness vibration's k² is up to 0.1%, with the normal along any direction 30° from c. Its motion is along (x, y, z) = (0.91, 0.00, −0.42) if the normal lies between x and z, with an e of 0.08 C/m² in size and a stiffness at zero field of 59.7 GPa. The static permittivity along that normal is 14.7.", "In a film that its substrate holds in the plane, the transverse coefficient e₃₁,f, which is the charge on its faces for a stretch in the plane, is up to 0.17 C/m² in size, with the film's normal along c. With that normal, e₃₁,f is +0.17 C/m² for any stretch in the plane. Of the +0.17, +0.03 comes from the electrons with the atoms held, and +0.14 from the atoms' shifts, to which the vibration at 100 cm⁻¹ (87% O and 10% La, by kinetic energy) gives +0.23. The harvesting figure e₃₁,f²/ε is up to 0.24 GPa, with the normal along c, where the film's relative permittivity is 14.3.", "In size, the largest longitudinal d is 0.8 pC/N, along any direction 58° from c. The largest voltage coefficient g of a plate with electrodes on its faces, which is d over the free crystal's permittivity, both along its normal, is 6.0 mV m/N, along any direction 57° from c. The largest shear coefficient of any cut is 1.5 pC/N in size, with the field along any direction normal to c, and the shear in a plane that contains the field. The hydrostatic coefficient, which is the polarisation that an equal pressure on all sides gives, is 1.3 pC/N in size. For a field along the polar axis, in whichever sense gives the larger result, the least of the three principal strain coefficients is −0.4 pC/N. That is no further from zero than its error of 0.8 pC/N, so its sign isn't settled."]}, "run_times": {"this_property": ["r²SCAN DFPT Γ-point phonons, permittivity and Born charges with their ground state (42 atoms, 36 k-points, further k-points of its own for the field's response): 4.0 min on 16 vCPUs (Intel Xeon 6975P-C).", "r²SCAN single point with Berry-phase polarisation, 3 runs (42 atoms, 36 k-points): 53 to 54 s each on 4 vCPUs (Intel Xeon), summing to 2.7 min.", "r²SCAN single point with Berry-phase polarisation, 2 runs (42 atoms, 36 k-points): 23 to 35 s each on 16 vCPUs (Intel Xeon).", "Together these used 90 vCPU-minutes."]}}